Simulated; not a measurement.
{"formula": "Cs2RbGaF6", "space_group": "Fm-3m", "property": "orbital make-up of the electronic states", "method": {"name": "r²SCAN, with Löwdin's projections of the states", "program": "our DFT code", "known_error": "In our tests on 61 crystals, our DFT code and VASP agreed within 0.05 eV on a centre and 1 point on a share nine times in ten, but another choice of orbitals often changes a share by 10 to 60% of itself, and typically moves a centre by 0.1 eV, or by 0.3 for an early metal's d and 0.7 for a metal's p."}, "notes": ["Our DFT code projects the states on free atoms' orbitals, made orthogonal by Löwdin's method, and our own script averages over energy, so counts and shares are approximate.", "A shell's centre is the mean energy of the middle 80% of its filled states, over all its element's atoms, and its marks are the means around their 10% and 90% points. Its count includes its share of the bonds, so a formally empty shell has one too.", "What a shell has below the lowest energy that is counted, as in the 2s bands of N, O and F, is left out, so its count can be short.", "Energies are from the valence-band top, and states are counted down to −12 eV, or −17 for Cs 5p, Rb 4p and Ga 4s. A shell may have gaps between its marks, so its centre is a mean and needn't be a level. Weight in a distant band can pull a mark far out, and the centre too.", "The shares of the highest filled and the lowest empty state are means over any states that are degenerate with them. Those within 0.3 eV can differ, since a flatter band nearby can outweigh that state.", "The empty d shell of Cs isn't projected on, so the other atoms' shares take in part of that weight.", "These states are calculated without spin–orbit coupling, which would split Cs 5p and Rb 4p.", "The remaining notes are on the crystal's structure and ground state.", "The gap of a halide in r²SCAN is typically 25 to 35% too narrow, by our tests."], "caution": "Some of these results are doubtful; see the notes after them.", "values": {"filled_shells": {"Cs 5p": {"electrons_per_atom": 5.9, "centre_eV": -4.55, "lower_mark_eV": -4.7, "upper_mark_eV": -3.9}, "Rb 4p": {"electrons_per_atom": 6.0, "centre_eV": -6.83, "lower_mark_eV": -6.9, "upper_mark_eV": -5.8}, "Ga 4s": {"electrons_per_atom": 0.4, "centre_eV": -4.02, "lower_mark_eV": -4.5, "upper_mark_eV": -3.9}, "Ga 4p": {"electrons_per_atom": 0.6, "centre_eV": -2.35, "lower_mark_eV": -4.2, "upper_mark_eV": -1.9}, "F 2p": {"electrons_per_atom": 5.7, "centre_eV": -0.82, "lower_mark_eV": -2.8, "upper_mark_eV": -0.1}}, "shares_within_0.3_eV_of_the_valence_band_top_percent": {"F 2p": 97, "the rest": 3}, "shares_within_0.3_eV_of_the_conduction_band_bottom_percent": {"Ga 4s": 8, "F 2p": 4, "the rest": 87}, "shares_of_the_highest_filled_state_percent": {"F 2p": 100}, "shares_of_the_lowest_empty_state_percent": {"Ga 4s": 7, "F 2p": 3, "the rest": 89}}, "structure": {"cell": {"a": 9.154}, "sites": [["Cs", "8c", 0.25, 0.25, 0.25], ["Rb", "4a", 0, 0, 0], ["Ga", "4b", 0.5, 0.5, 0.5], ["F", "24e", 0.2922, 0, 0]], "relaxed_in": "r²SCAN", "starting_structure": "a calculated one from the Materials Project"}, "ground_state": {"method": "r²SCAN", "program": "our DFT code", "energy_above_hull_meV_per_atom": 0, "magnetic_order": "none"}, "notes_on_the_results": {"notes": ["The highest energy at which Cs 5p holds most of the states is −4.27 eV, and the next band begins 0.05 eV above that. The highest energy at which Rb 4p holds most of the states is −6.77 eV, and the next band begins 1.85 eV above that.", "The rest of the states lies in shells that aren't named, such as most elements' outer s, or in no orbital, as between the atoms. At the conduction-band bottom it is so large that the named shells are a poor description. Most metals' empty p shells aren't projected on, so their neighbours' counts and shares take in part of that weight."]}, "run_times": {"this_property": ["Our DFT code, r²SCAN single point with density of states (10 atoms, 5×5×5 k-mesh, 11×11×11 k-mesh for the density of states): 4 s on 16 vCPUs (AMD EPYC)."]}}